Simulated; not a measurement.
{"formula": "RbKThCl6", "space_group": "P-31c", "property": "electric field gradients and quadrupole couplings", "method": {"name": "r²SCAN+rVV10", "program": "dft", "known_error": "In our tests on 74 crystals, 83 quadrupole couplings of various elements lay typically 10% from the measured ones, and within 25% four times in five, though small ones can be far off."}, "notes": ["The gradients are for atoms at rest. Vzz is the tensor's principal value of largest size. A coupling is the size of eQVzz/h, for the isotope's tabulated quadrupole moment Q (Stone, IAEA, INDC(NDS)-0833, 2021).", "Spin–orbit coupling is left out, which can move the gradients at and beside Th. In our tests it moved some heavy elements' by next to nothing, and Bi's in Bi₂Se₃ by over half.", "We haven't compared a gradient at Th with measurement, so the known error doesn't cover it.", "The remaining notes are on the crystal's structure and ground state.", "The gap of a halide in r²SCAN+rVV10 is typically 25 to 35% too narrow, by our tests."], "structure": {"cell": {"a": 7.755, "c": 12.372}, "sites": [["Rb", "2b", 0, 0, 0], ["K", "2c", "1/3", "2/3", 0.25], ["Th", "2d", "2/3", "1/3", 0.25], ["Cl", "12i", 0.0406, 0.3852, 0.6279]], "relaxed_in": "r²SCAN+rVV10", "starting_structure": "a calculated one from the Alexandria database"}, "values": {"sites": {"Rb": {"Vzz_1e21_V_per_m2": 2.15, "asymmetry": 0.0, "isotope": "87Rb", "quadrupole_coupling_size_MHz": 6.95, "highest_NQR_line_MHz": 3.48}, "K": {"Vzz_1e21_V_per_m2": 0.79, "asymmetry": 0.0, "isotope": "39K", "quadrupole_coupling_size_MHz": 1.16, "highest_NQR_line_MHz": 0.579}, "Th": {"Vzz_1e21_V_per_m2": 6.89, "asymmetry": 0.0, "isotope": "229Th", "quadrupole_coupling_size_MHz": 518, "highest_NQR_line_MHz": 156}, "Cl": {"Vzz_1e21_V_per_m2": 2.81, "asymmetry": 0.47, "Vzz_axis": "towards a neighbouring Th", "isotope": "35Cl", "quadrupole_coupling_size_MHz": 5.55, "highest_NQR_line_MHz": 2.87}}}, "ground_state": {"method": "r²SCAN+rVV10", "program": "dft", "energy_above_hull_meV_per_atom": 71, "magnetic_order": "none"}, "notes_on_the_results": {"notes": ["By Löwdin's projections, Cl's p orbital along the axis of Vzz holds 1.77 electrons, and the two across it 1.87 each on average. These counts move charge from anions to cations, so they compare only between sites with like neighbours, and to about 0.03 electron. In our tests an imbalance of under 0.2 electron followed the gradient poorly."]}, "run_times": {"this_property": ["r²SCAN+rVV10 single point with electric field gradients (18 atoms, 75 k-points): 10 s on 16 vCPUs (Intel Xeon).", "r²SCAN+rVV10 single point (18 atoms, 75 k-points): 13 s on 16 vCPUs (Intel Xeon).", "Together these used 6.1 vCPU-minutes."]}}